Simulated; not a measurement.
{"formula": "LaTiF6", "space_group": "Immm", "property": "magnetic ground state among collinear orders", "method": {"name": "r²SCAN+U (U = 1.4 eV on Ti)", "program": "dft", "known_error": "On oxides and halides with a U in our tests, it told rightly whether a magnet has a net moment or is an antiferromagnet in 158 of 184, missed measured ordered moments by 0.3 μB on average, and gave an order to 10 of 11 that really have none. Its competing phases and elements may have used any of our builds. Put on one zero, their energies agreed within 0.13 meV per atom in nine of ten, but about one magnetic run in fifty ended in another state."}, "notes": ["The moments are spins alone, and a site's is that within a sphere whose radius is about 0.4 of its atom's shortest bond.", "In our tests on five chlorides and bromides, the gap in r²SCAN with a U was up to 1.5 eV too narrow. We have tested no fluoride, whose gap may be several eV too narrow.", "A U can give moments to a compound with one d electron that really has none, as it does the metal SrVO₃, and VO₂, whose ions really pair.", "With a U, an order of the d orbitals can distort a crystal far more than it really does."], "caution": "Some of these results are doubtful; see the notes after them.", "structure": {"cell": {"a": 6.021, "b": 6.168, "c": 8.638}, "sites": [["La", "2a", 0, 0, 0], ["Ti", "2c", 0.5, 0.5, 0], ["F", "4i", 0, 0, 0.2683], ["F", "8n", 0.2746, 0.269, 0]], "relaxed_in": "r²SCAN+U (U = 1.4 eV on Ti)", "starting_structure": "a calculated one from the Alexandria database"}, "values": {"magnetic_order": "ferromagnetic", "kind_of_order_is_decided_in_this_method": false, "net_moment_μB_per_formula_unit": 1.0, "magnetisation_T": 0.073, "site_moments_μB": {"Ti": 0.73}, "list_of_orders": [{"order": "spins opposed in none of the Ti–Ti pairs at 6.02 Å, all at 6.10 Å and none at 6.17 Å", "energy_meV_per_magnetic_atom": -0.2}, {"order": "spins opposed in all of the Ti–Ti pairs at 6.02 Å, half at 6.10 Å and none at 6.17 Å", "energy_meV_per_magnetic_atom": -0.1}, {"order": "spins opposed in none of the Ti–Ti pairs at 6.02 Å, half at 6.10 Å and all at 6.17 Å", "energy_meV_per_magnetic_atom": -0.1}, {"order": "spins opposed in all of the Ti–Ti pairs at 6.02 Å, half at 6.10 Å and all at 6.17 Å", "energy_meV_per_magnetic_atom": -0.1}, {"order": "parallel spins", "energy_meV_per_magnetic_atom": 0}]}, "ground_state": {"method": "r²SCAN+U", "program": "dft", "energy_above_hull_meV_per_atom": 99}, "notes_on_the_results": {"notes": ["By their coarse meshes of k-points, the list's energies can be several meV off.", "The lowest orders that were compared lie within 1 meV per magnetic atom of each other, so in this method the crystal would order only below about 10 K, if at all, unless other pairs of spins couple more strongly.", "The crystal's relaxation began in space group Fm-3m with 8 atoms in the primitive cell, and didn't keep that symmetry.", "The magnetic order is undecided, since the lowest states are too close to rank with confidence. One of them has opposed spins and no net moment, and the values are for another.", "No state is clearly lower than this one, of those found from six collinear starts. The list's distances and energies, per Ti, are from rougher runs with fewer k-points, on the structure relaxed from parallel spins. With the full k-points, and relaxed only where that promised a gain, the best other state lies 0.2 meV per Ti lower. That is so slight that parallel spins are shown by convention. The gap depends on the order: in r²SCAN+U and on the same k-points, another state, with opposed spins and no net moment, has a gap that is 0.06 eV wider. The list leaves out the state without moments, which lies at +989.", "The electrons with a U may settle in several states, and this is the lowest that a search found in this cell. The orbitals with a U have less symmetry than the starting structure, and the atoms were free to follow. A run that starts from free atoms' orbitals, with high parallel spins, ends instead in a metal. That lies 77 meV per atom above the lowest state that a search of the orbitals finds, with both on a starting guess that a learned potential had relaxed and DFT hadn't."]}}